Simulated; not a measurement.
{"material": "Hf0.5Zr0.5O2 with Ge on 37.5% of the cation sites, stress-free", "series": ["Hf0.5Zr0.5O2 with n Ge on cation sites, in a cell of 32 formula units, stress-free: the number n changes", "Hf0.5Zr0.5O2 with 12 X on cation sites, in a cell of 32 formula units, stress-free: the element X changes", "Fluorite oxides with 12 Ge on cation sites, in a cell of 32 formula units, stress-free: the host changes"], "method": "Plane-wave PAW DFT in our DFT code, with static nuclei, in a neutral periodic cell of 32 formula units, Ge12Hf10Zr10O64. Structures were searched with the learned potential PET-MAD, which also proposed the steps, and relaxed on r²SCAN+rVV10's forces at the k-point (¼, ¼, ¼). Values in r²SCAN, PBEsol and LDA are each relaxed again in that functional, on its own lattice, and HSE06's are single points on the r²SCAN+rVV10 structures. Energies, gaps and charges are taken on four k-points that include Γ, after a search for lower electronic states, which also tries spin in the main method, and in the others if the gap is narrow. A gap is between the last filled and the first empty level there, a defect's included. The smooth cutoff is centred at 570 eV, or 510 eV in HSE06. The cell's edges are free and its angles held, but for the monoclinic phase's own. The polar phase's long axis is a, its polar and spacer layers alternate along b, and its polar axis is c. Space groups are those of the pure oxides. Each phase was tested for a plateau by relaxing its atoms further, towards 0.001 eV/Å, and then its cell if they moved, and any fall of over 0.5 meV per formula unit was kept. The cations are in one fixed quasi-random arrangement. Coordinations are Hoppe's effective ones, with their weighted bond lengths. The search for the tetragonal phase leans against forms in which Hf and Zr lose their eighth bond, and of two searches for a sevenfold phase, one that keeps it whole is preferred to one that half collapses. Two cells' levels are lined up by the mean electrostatic potential at their O atoms. There is no vibrational, surface or interface energy.", "known_errors": ["The checks against measurements give mean differences, for r²SCAN+rVV10 unless another method is named. Our marks were set beforehand. A value's is in brackets, and changes between compositions or stresses have to be within 50% of their size, with 80% going the right way.", "The polar phase's lattice constants, against measured ones of HfO2 with Ce, Y or Zr and of ZrO2: 0.6% off on 16 values (mark 1%). This met our marks.", "The HSE06 gap, against a film of Hf0.5Zr0.5O2: 6% too high on 1 value (mark 10%). This met our marks.", "The tetragonal phase's energy over the monoclinic's at 0 K, against the heats of that change in hot HfO2 and ZrO2: 28% too high on 2 values (mark 30%); the change is 98% off. This missed our marks.", "Whether the dopants with which one lab found a high remanent polarisation (Y, La, Sr, Ba, Nd, Sm and Er) favour polar over monoclinic HfO2, at 6.25%, more than those with a low one (Al, Ga, In, Mg, Co and Ni): 42 of 42 pairs go the right way. This met our marks. The order within either group wasn't tested.", "Which way HfO2's phases move with more Y, Sr, Ba, Mg or Ce, against experiment: 5 of 6 go the right way. This met our marks. The wrong one is Mg's.", "Other dopants weren't checked, nor the effects of vacancies or strain.", "VASP's r²SCAN+rVV10 differs by 6% on 23 energies (of 36 meV per formula unit on average).", "In undoped crystals, on 33 energies (of 47 meV per formula unit on average), the differences from the RPA are 6% for r²SCAN+rVV10, 33% for r²SCAN, 13% for PBEsol, 35% for LDA and 50% for HSE06.", "A doped cell's stress-free phases are searched twice, the second time harder. So a lower form may remain.", "Another quasi-random arrangement of the dopants changed 84 energies between phases by 24% on average, and 28 meV per formula unit at most."], "doubts": ["Some of these results are doubtful; see the notes after them."], "r²SCAN+rVV10_over_the_polar_phase_in_two_other_quasi_random_arrangements_searched_once_meV_per_formula_unit": ["no polar phase was found", "no polar phase was found"], "phases": {"polar orthorhombic (Pca2₁)": {"search": "PET-MAD relaxed 27 starts, of which 0 kept this phase, and r²SCAN+rVV10 refined 2.", "not_found": "In r²SCAN+rVV10 it relaxed to a structure nearer to the Pbcn phase. It ended 0.29 Å rms from the pure Pbcn phase, with 1 atom over 0.7 Å from its sites, and 36% of the way to the polar phase. That end lies at +0.0 meV per formula unit from the Pbcn phase."}, "monoclinic (P2₁/c)": {"search": "PET-MAD relaxed 27 starts, of which 0 kept this phase, and r²SCAN+rVV10 refined 2.", "not_found": "In r²SCAN+rVV10 it relaxed to a structure nearer to the Pbcn phase. It ended 0.34 Å rms from the pure Pbcn phase, with 2 atoms over 0.7 Å from its sites, and 28% of the way to the polar phase. That end lies at -21.2 meV per formula unit from the Pbcn phase."}, "antipolar orthorhombic (Pbca)": {"search": "PET-MAD relaxed 27 starts, of which 0 kept this phase, and r²SCAN+rVV10 refined 2.", "not_found": "In r²SCAN+rVV10 it relaxed to a structure nearer to the tetragonal phase. It ended 0.46 Å rms from the pure tetragonal phase, with 6 atoms over 0.7 Å from its sites, and 23% of the way to the antipolar phase. That end lies at -95.2 meV per formula unit from the Pbcn phase."}, "tetragonal (P4₂/nmc)": {"search": "PET-MAD relaxed 43 starts, of which 16 kept this phase, and r²SCAN+rVV10 refined 4.", "not_found": "In r²SCAN+rVV10 it relaxed to a structure nearer to the Pbcn phase. It ended 0.38 Å rms from the pure Pbcn phase, with 6 atoms over 0.7 Å from its sites, and 45% of the way to the tetragonal phase. That end lies at -28.9 meV per formula unit from the Pbcn phase."}, "non-polar orthorhombic (Pbcn)": {"search": "PET-MAD relaxed 51 starts, of which 51 kept this phase, and r²SCAN+rVV10 refined 3.", "r²SCAN+rVV10": {"a_b_c_A": [5.351, 4.834, 4.965], "volume_per_cation_site_A3": 32.11, "by_element": {"Ge": {"coordination": 5.4, "bond_A": 1.896, "bader_charge_e": 2.54}, "Hf": {"coordination": 5.9, "bond_A": 2.082, "bader_charge_e": 2.73}, "Zr": {"coordination": 6.0, "bond_A": 2.109, "bader_charge_e": 2.69}, "O": {"coordination": 2.7, "bond_A": 2.0, "bader_charge_e": -1.32}}}, "r²SCAN": {"a_b_c_A": [5.42, 4.825, 4.987]}, "gap_eV": {"r²SCAN+rVV10": 3.67, "r²SCAN": 3.68, "HSE06": 4.81}}}, "r²SCAN+rVV10_structure_of_the_polar_start's_end": {"cell_A": [[10.703, 0.0, 0.0], [0.0, 9.668, 0.0], [0.0, 0.0, 9.93]], "fractional_positions": {"Ge": "0.0229 0.0058 0.0229; 0.0233 0.0150 0.5176; 0.9578 0.2425 0.2737; 0.2200 0.5036 0.2743; 0.4738 0.2633 0.2922; 0.5547 0.5069 0.5170; 0.4651 0.7340 0.7602; 0.7744 0.2469 0.0119; 0.7195 0.5051 0.2739; 0.7166 0.5156 0.7635; 0.7878 0.7461 0.0263; 0.7870 0.7510 0.5208", "Hf": "0.9809 0.2519 0.7843; 0.0249 0.4957 0.5174; 0.9762 0.7700 0.2779; 0.2787 0.2679 0.5350; 0.2603 0.7484 0.5119; 0.4860 0.2615 0.7887; 0.5326 0.4989 0.0303; 0.4735 0.7516 0.2715; 0.7260 0.9752 0.7950; 0.7715 0.2541 0.5360", "Zr": "0.0070 0.4834 0.0488; 0.9887 0.7576 0.7696; 0.2339 0.0040 0.2753; 0.2426 0.0006 0.7659; 0.2664 0.2656 0.0515; 0.2191 0.4874 0.7865; 0.2634 0.7499 0.0127; 0.5044 0.9992 0.0270; 0.5185 0.9865 0.5406; 0.7237 0.0024 0.2775", "O": "0.1692 0.0971 0.1028; 0.0620 0.1077 0.3574; 0.1738 0.1035 0.5954; 0.0681 0.0856 0.8642; 0.0865 0.3461 0.1897; 0.1923 0.4124 0.4281; 0.1006 0.3601 0.6579; 0.1379 0.3469 0.9173; 0.1869 0.5742 0.1056; 0.0711 0.5974 0.3373; 0.1656 0.6162 0.6261; 0.0655 0.5943 0.8740; 0.0838 0.8706 0.1341; 0.1427 0.8590 0.3884; 0.0826 0.8853 0.6355; 0.1573 0.8484 0.8753; 0.4282 0.1615 0.1380; 0.3257 0.1641 0.3640; 0.4136 0.1313 0.6392; 0.3322 0.1366 0.8910; 0.3398 0.3895 0.2046; 0.4498 0.3693 0.4479; 0.3479 0.3758 0.6887; 0.4015 0.3827 0.9367; 0.4307 0.6539 0.0980; 0.3152 0.6415 0.3434; 0.4411 0.6339 0.5928; 0.3323 0.6404 0.8435; 0.3381 0.8873 0.1457; 0.3911 0.8891 0.4041; 0.3453 0.8604 0.6549; 0.4104 0.8640 0.8989; 0.6804 0.1269 0.1036; 0.5719 0.1284 0.3744; 0.6719 0.0997 0.6223; 0.5739 0.0970 0.8645; 0.5840 0.3837 0.1975; 0.6943 0.4086 0.4298; 0.6019 0.3897 0.6660; 0.6617 0.3673 0.9193; 0.6864 0.6128 0.1164; 0.5761 0.6032 0.3569; 0.6877 0.6175 0.6042; 0.5715 0.6023 0.8435; 0.5735 0.9019 0.1911; 0.6628 0.8624 0.4396; 0.5757 0.8621 0.6983; 0.6682 0.8577 0.9545; 0.9246 0.1309 0.1147; 0.8190 0.1602 0.3554; 0.9266 0.1337 0.6126; 0.8185 0.1447 0.8627; 0.8366 0.3827 0.1798; 0.9379 0.3479 0.4250; 0.8430 0.3936 0.6848; 0.9020 0.3544 0.9417; 0.9252 0.6563 0.1041; 0.8226 0.6425 0.3598; 0.9294 0.6569 0.5905; 0.8174 0.6329 0.8634; 0.8219 0.8607 0.1742; 0.9034 0.8985 0.4277; 0.8244 0.8543 0.6729; 0.9094 0.8833 0.9275"}}, "notes_on_the_results": {"doubts": ["In PBEsol, the Pbcn phase distorted past our own limits for counting it as that phase. It ended 0.30 Å rms from the pure Pbcn phase, with 1 atom over 0.7 Å from its sites, and 38% of the way to the polar phase.", "In LDA, the Pbcn phase distorted past our own limits for counting it as that phase. It ended 0.33 Å rms from the pure Pbcn phase, with 2 atoms over 0.7 Å from its sites, and 45% of the way to the polar phase."]}, "run_times": ["one phase's search with PET-MAD, and its r²SCAN+rVV10 relaxations in our DFT code, 20 runs (96 atoms): 120 to 1,456 s each on 8 vCPUs (AMD EPYC).", "tighter r²SCAN+rVV10 relaxations of the phases in our DFT code, 3 runs (96 atoms): 55 to 110 s each on 8 vCPUs (AMD EPYC, Intel Xeon).", "r²SCAN+rVV10 single points in our DFT code, with a search for lower electronic states and Bader charges (96 atoms): 451 s on 16 vCPUs (AMD EPYC).", "the phases, bands and saddle relaxed again in r²SCAN, in our DFT code, with steps from PET-MAD (96 atoms): 69 s on 8 vCPUs (AMD EPYC).", "tighter r²SCAN relaxations of the phases in our DFT code (96 atoms): 88 s on 8 vCPUs (AMD EPYC).", "r²SCAN single points in our DFT code, with a search for lower electronic states (96 atoms): 35 s on 16 vCPUs (AMD EPYC).", "the phases, bands and saddle relaxed again in PBEsol, in our DFT code, with steps from PET-MAD (96 atoms): 70 s on 8 vCPUs (AMD EPYC).", "the phases, bands and saddle relaxed again in LDA, in our DFT code, with steps from PET-MAD (96 atoms): 78 s on 8 vCPUs (AMD EPYC).", "HSE06 single points in our DFT code, with a search for lower electronic states (96 atoms): 13 s on one H200."]}